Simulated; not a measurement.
{"formula": "KPuGeO5", "space_group": "C2/c", "property": "relaxed structure and formation energy", "method": {"name": "r²SCAN", "program": "dft", "known_error": "On compounds of Pa to Cm in our tests, with or without rVV10, it missed over 50 measured formation enthalpies by 0.07 to 0.08 eV per atom and 147 volumes by 2.2% on average."}, "notes": ["A learned potential took the relaxation's first steps, and DFT finished it. No distortion of lower symmetry was looked for, except any that an order of spins or orbitals brings, so the crystal may be unstable against one.", "The values with spin–orbit coupling rest on a further run, with no atom moved and the spins started along c. All the others leave it out. With Pa to Cm we haven't tested the coupling's effect on the formation energy against measurement, and it can differ much between functionals and between programs.", "The hull is built from a list of measured and predicted phases of these elements, in the same method. Most of those were relaxed by a learned potential and then loosely by DFT, which in a few left the potential's cell as it was.", "In our tests the cohesive energies of Th to Cm missed by up to 1 eV per atom.", "The density takes Pu's mass number as 244.", "A label such as O1 counts that element's sites, in the structure's order.", "Our list of phases has no other structure of this formula, so none was compared.", "A partly filled 5f shell has several states in r²SCAN, and a calculation can end in one that is up to 0.1 eV per atom above the lowest, with another gap and another ranking of the magnetic orders.", "The moments on plutonium are the spins alone, without the orbital moment, which opposes the spin and is usually as large or larger. The real moments on plutonium, and their order, may be quite different, or they may vanish.", "Plutonium has no stable isotope, so this crystal is radioactive.", "r²SCAN can choose the wrong magnetic order, or give one to a crystal that really has none."], "values": {"formation_energy_eV_per_atom": -2.417, "energy_above_hull_meV_per_atom": 65, "cohesive_energy_eV_per_atom": 5.19, "band_gap_eV": 0.92, "gap_is_direct": true, "least_direct_gap_eV": 0.92, "density_g_per_cm3": 5.83, "volume_Å3_per_atom": 15.52, "magnetic_order": "ferromagnetic", "kind_of_order_is_decided_in_this_method": true, "net_moment_μB_per_formula_unit": 3.0, "formation_energy_with_spin_orbit_eV_per_atom": -2.461, "band_gap_with_spin_orbit_eV": 0.84, "dimensions_of_bonding": 3, "is_polar": false, "nearest_neighbours_Å": {"Ge–O": 1.76, "Pu–O": 2.06, "K–O": 2.58}, "neighbours": {"K": "7 O at 2.58 to 2.95 Å", "Pu": "6 O (2 at 2.06, 2 at 2.17 and 2 at 2.18 Å) [PuO₆ octahedron, angles 86 to 94°]", "Ge": "4 O (2 at 1.76 and 2 at 1.77 Å) [GeO₄ tetrahedron]", "O1": "2 Pu at 2.06 Å (144° apart) and 1 K at 2.58 Å", "O2": "1 Ge at 1.77 Å, 1 Pu at 2.18 Å and 2 K at 2.72 and 2.95 Å", "O3": "1 Ge at 1.76 Å, 1 Pu at 2.17 Å and 1 K at 2.70 Å"}, "shortest_distances_of_other_pairs_Å": {"K–Ge": 3.39, "Pu–Ge": 3.58, "K–Pu": 3.68, "Pu–Pu": 3.92}, "lowest_mixture_of_other_formulas": [{"formula": "K2Ge4O9", "space_group": "P-3c1", "share_of_atoms": 0.469, "formation_energy_eV_per_atom": -1.929}, {"formula": "K2Pu2O7", "space_group": "P-1", "share_of_atoms": 0.344, "formation_energy_eV_per_atom": -2.639, "structure_is_by_analogy": true}, {"formula": "PuO2", "space_group": "Fm-3m", "share_of_atoms": 0.188, "formation_energy_eV_per_atom": -3.581, "structure_is_from": "the Materials Project"}], "energy_above_that_mixture_meV_per_atom": 65}, "structure": {"cell": {"a": 7.277, "b": 9.611, "c": 7.84, "beta": 115.11}, "sites": [["K", "4e", 0, 0.3355, 0.25], ["Pu", "4a", 0, 0, 0], ["Ge", "4e", 0, 0.6879, 0.25], ["O", "4e", 0, 0.0669, 0.25], ["O", "8f", 0.093, 0.2067, 0.6195], ["O", "8f", 0.1913, 0.4238, 0.903]], "relaxed_in": "r²SCAN", "before_relaxation": {"source": "a calculated one from the Alexandria database", "space_group": "C2/c", "cell": {"a": 7.365, "b": 9.706, "c": 7.944, "beta": 115.01}, "sites": [["K", "4e", 0, 0.3325, 0.25], ["Pu", "4a", 0, 0, 0], ["Ge", "4e", 0, 0.6875, 0.25], ["O", "4e", 0, 0.0603, 0.25], ["O", "8f", 0.0874, 0.2074, 0.6144], ["O", "8f", 0.193, 0.4258, 0.8969]]}}, "notes_on_the_results": {"notes": ["Through its 6 O, Pu shares corners with 2 Pu (Pu–O–Pu 144°) and 4 Ge. Through its 4 O, Ge shares corners with 4 Pu. That count leaves out K.", "The formation energy is relative to bcc K, distorted δ-Pu (not its usual form, antiferromagnetic in r²SCAN, unlike the real metal), diamond Ge and O₂ molecules.", "The band gap is direct, at Γ. Both edges of the gap belong to the majority spin. The conduction bands are as low at the zone-boundary point k = (0, 1, 0), to within 0.01 eV. r²SCAN puts the filled 5f levels of plutonium too high and the empty ones too low, so the real gap may be much wider than r²SCAN's, as it was by 1.5 to 2 eV in our tests of three dioxides. Here k is in the reciprocal axes of the conventional cell."]}, "run_times": {"relaxation_and_ground_state": ["The learned potential PET-OMat, first guess at the structure, which DFT may not use (16 atoms): 13 s on 4 vCPUs (AMD EPYC).", "r²SCAN single point, 4 runs (16 atoms): from 43 s (48 k-points, light settings) to 5.2 min (45 k-points, spin-polarised) on 4 vCPUs (Intel Xeon), summing to 8.2 min.", "r²SCAN single point, 22 runs (spin-polarised): from 43 s (16 atoms, 48 k-points, light settings) to 15 min (64 atoms, 72 k-points) on 16 vCPUs (Intel Xeon), summing to 96 min.", "r²SCAN single point, 3 runs (spin-polarised): from 4.8 min to 8.1 min (both of those: 64 atoms, 16 k-points, light settings) on 32 vCPUs, summing to 20 min.", "r²SCAN relaxation, 2 runs (spin-polarised): 4.1 min (16 atoms, 84 k-points, 8 steps) and 19 min (32 atoms, 24 k-points, 7 steps) on 16 vCPUs (Intel Xeon).", "r²SCAN relaxation, with its SCF unconverged (32 atoms, 24 k-points, spin-polarised): 3.7 min on 16 vCPUs (Intel Xeon).", "r²SCAN single point, with its SCF unconverged (32 atoms, 144 k-points, spin-polarised): 15 min on 16 vCPUs (Intel Xeon).", "r²SCAN single point with band energies, 3 runs (16 atoms, spin-polarised): from 56 s (48 k-points, bands at 15 k-points) to 3.5 min (288 k-points, bands at 10 k-points) on 16 vCPUs (Intel Xeon), summing to 7.9 min.", "r²SCAN+SOC single point with band energies (16 atoms, 48 k-points, bands at 15 k-points): 3.9 min on 16 vCPUs (Intel Xeon).", "Together these used 51 vCPU-hours."]}}